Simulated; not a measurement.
{"formula": "Ca2MnTe3", "space_group": "Cmcm", "property": "magnetocrystalline anisotropy and orbital moments", "method": {"name": "r²SCAN with spin–orbit coupling, in the projected form, by second variation", "program": "dft", "known_error": "On insulators with first-row d³ or high-spin d⁵ ions in our tests, it missed the measured anisotropy by up to 0.35 meV per magnetic atom. On eight of those in the DFT code, second variation missed by up to 0.13 meV, which was half of that crystal's measured value, and gave the wrong sign for one with a tiny anisotropy. r²SCAN has no unique form for spins that can tilt. On 60 random magnets with small cells, in the DFT code but with older PAW data and coarser k-meshes, the spin–orbit part in its multicollinear form, which we trust less, differed from the projected form's by a median of 21%, and had the other sign for 6. In the projected form, second variation came within 10% of self-consistent runs for 56 of the 58 of those that had both."}, "notes": ["In the calculated order, spins are opposed in all of the Mn–Mn pairs at 4.33 Å and in none at 5.96 Å. The real crystal's pattern can be another.", "The anisotropy is for 0 K, and includes the dipolar energy. We haven't tested the orbital moments against measurements.", "An element's sites are numbered as they come in the structure.", "The remaining notes are on the crystal's structure and ground state.", "Without a U, the gap in r²SCAN+rVV10 of a compound with moments on an open d shell can be several times too narrow.", "With spin–orbit coupling a gap in r²SCAN+rVV10 is usually too narrow, so it needn't be nearer the real one than the gap without.", "r²SCAN+rVV10 can choose the wrong magnetic order, or give one to a crystal that really has none."], "caution": "The crystal's structure or ground state is in some doubt; see the notes after the results.", "values": {"anisotropy_constant_MJ_per_m3": 0.18, "anisotropy_energy_meV_per_magnetic_atom": 0.2, "easy_axis": "a", "hard_axis": "b", "direction_is_clear_of_the_known_error": false, "orbital_moments_μB": {"spins along a": {"Mn": 0.039, "Te2": 0.002}, "spins along c": {"Mn": 0.031, "Te2": 0.004}}}, "structure": {"cell": {"a": 4.328, "b": 14.289, "c": 11.849}, "sites": [["Ca", "4a", 0, 0, 0], ["Ca", "4c", 0, 0.2351, 0.25], ["Mn", "4c", 0, 0.5241, 0.25], ["Te", "4c", 0, 0.9079, 0.25], ["Te", "8f", 0, 0.3545, 0.5767]], "relaxed_in": "r²SCAN+rVV10", "starting_structure": "a calculated one from the Open Quantum Materials Database"}, "ground_state": {"method": "r²SCAN+rVV10", "program": "dft", "energy_above_hull_meV_per_atom": 83, "magnetic_order": "antiferromagnetic"}, "notes_on_the_results": {"notes": ["Spin–orbit coupling is added to the collinear state by second variation. In r²SCAN the spin moments within atomic spheres are Mn ±4.24 μB. Without spin–orbit coupling, and on a rough k-mesh, the gap is about 1.8 eV.", "The easiest direction comes out as a. Spins along c cost 0.205 meV per magnetic atom more, and along b, the hardest, 0.301. The barrier between the first two is K = 0.179 MJ/m³. In our tests on insulators semilocal functionals have missed by as much as this K, so which direction is easiest is in some doubt. The order has less symmetry than the crystal, and this is for the domain whose spins are reversed by the shortest step along [1 −1 0] and kept by that along [110].", "In meV per magnetic atom, the energy along c less that along a is made of +0.253 from spin–orbit coupling in second variation and −0.048 from the dipolar fields between the atoms (without a sample's shape). Half the change in each element's spin–orbit energy is Ca +0.002, Mn +0.147, Te +0.091. That splits what two elements cause together equally between them, and would add up to the first part if second order were exact.", "Orbital moments are means over a site's atoms, projected on orthogonalised (Löwdin) atomic orbitals, in second variation, and positive where parallel to the atom's spin.", "The dipolar part is summed over the spin density of the run without spin–orbit coupling. It leaves out each atom's field on itself, taking an atom to be all the points that lie nearest to it. With touching spheres as the atoms, it would be −0.049 meV per magnetic atom, in place of −0.048.", "In its projected form, r²SCAN sees the spin density only along the direction that is being tested, so a tilt of the spins away from that direction has no exchange field.", "The finest k-mesh has 96 points, with a smearing of 0.05 eV. The directions are compared by their free energies at that smearing. The PAW data and the cutoff, of 528 eV, are the defaults of the DFT code.", "The remaining notes are on the crystal's structure and ground state.", "The ground state's band edges weren't searched for again with spin–orbit coupling, so its gap with that may be too wide."]}, "run_times": {"this_property": ["r²SCAN single point (24 atoms, 12 k-points, spin-polarised): 12 s on 8 vCPUs (Intel Xeon).", "NumPy and SciPy, dipolar sum over the spin density: 11 s on 8 vCPUs (Intel Xeon).", "r²SCAN single point with force-theorem magnetic anisotropy, continued from the converged state, 2 runs (24 atoms, 12 k-points, spin-polarised): 78 s and 4.7 min (96-point k-mesh for the non-self-consistent bands) on 8 vCPUs (Intel Xeon).", "Together these used 51 vCPU-minutes."]}}